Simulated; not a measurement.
{"material": "amorphous Cu₇₅Y₂₅", "nominal_atomic_percent": {"Cu": 75.0, "Y": 25.0}, "how_its_cells_were_made": "The learned potential PET-MAD-S 1.6 cooled 6 melts of about 100 atoms (starting temperature 1600 to 1700 K) at 12 to 13 K/ps, with its pressure corrected to DFT's, to 45% of their starting temperature, and then to 300 K in a few ps. VASP, in r²SCAN at one k-point, without spin, then relaxed each glass's atoms and volume at 0 K. So fast a quench leaves more disorder than a real glass has, and the composition may really crystallise or unmix.", "cell": "Number 5 of 6. One cell's values scatter about the glass's.", "atoms_in_the_cell": {"Cu": 75, "Y": 25}, "structure": {"method": "A learned potential's quench, relaxed in r²SCAN by VASP.", "cubic_cell_side_angstrom": 11.746, "positions_angstrom": {"Cu": [[4.06, 3.72, 10.03], [1.27, 2.44, 5.31], [3.6, 6.41, 0.78], [10.05, 9.12, 2.97], [9.68, 9.78, 5.3], [10.75, 3.12, 6.29], [4.02, 6.93, 4.72], [11.46, 4.15, 1.01], [7.62, 10.56, 11.2], [0.56, 3.52, 10.6], [8.34, 9.4, 9.24], [4.99, 7.68, 2.59], [8.08, 5.68, 3.8], [10.71, 4.2, 8.67], [0.25, 9.87, 4.24], [9.61, 0.23, 10.35], [11.33, 5.71, 10.83], [9.22, 3.53, 4.3], [5.99, 1.22, 6.08], [8.03, 7.83, 11.12], [4.54, 1.62, 2.41], [1.03, 6.24, 1.21], [11.73, 8.91, 1.13], [7.11, 6.88, 1.8], [6.27, 2.71, 10.18], [6.73, 11.18, 1.74], [3.04, 4.41, 5.42], [4.44, 10.67, 2.26], [9.76, 7.29, 4.62], [5.07, 8.26, 6.46], [2.73, 3.03, 3.45], [8.1, 9.12, 1.5], [6.94, 3.91, 5.16], [0.2, 1.17, 7.09], [4.29, 6.27, 10.09], [9.07, 5.89, 9.79], [5.93, 10.08, 9.38], [2.65, 5.58, 2.96], [1.89, 9.45, 8.2], [0.43, 6.13, 8.65], [7.6, 1.18, 0.11], [4.22, 1.42, 8.86], [0.75, 11.04, 2.11], [0.12, 1.66, 0.37], [4.47, 9.39, 4.36], [2.14, 5.25, 10.26], [2.43, 0.76, 1.22], [7.06, 9.79, 7.11], [0.43, 5.08, 6.48], [10.01, 9.39, 11.1], [1.99, 0.28, 8.34], [1.69, 6.54, 4.95], [2.29, 1.59, 10.48], [8.31, 2.28, 6.34], [8.2, 4.21, 1.87], [2.55, 8.88, 5.71], [8.31, 10.81, 3.53], [9.77, 1.92, 8.18], [3.41, 10.61, 9.87], [2.79, 10.17, 0.56], [10.43, 7.85, 9.23], [0.01, 7.35, 3.32], [5.84, 11.31, 4.23], [1.11, 10.83, 6.3], [10.07, 2.56, 2.19], [6.1, 2.91, 0.93], [5.97, 6.0, 5.87], [3.41, 1.75, 6.46], [0.7, 1.86, 2.67], [4.12, 8.51, 8.96], [8.99, 8.26, 7.05], [7.99, 11.6, 5.79], [11.62, 1.51, 9.54], [8.06, 3.8, 8.72], [4.75, 2.64, 4.68]], "Y": [[9.06, 5.37, 6.58], [10.38, 10.75, 7.92], [5.3, 8.7, 0.03], [6.56, 5.26, 11.32], [9.43, 3.09, 11.04], [0.69, 10.97, 10.74], [4.29, 10.85, 7.08], [7.17, 8.4, 4.46], [1.77, 3.26, 8.1], [2.35, 8.5, 2.72], [7.3, 0.65, 8.64], [6.69, 7.2, 8.48], [0.02, 7.98, 6.53], [2.66, 0.18, 4.11], [10.62, 0.76, 4.64], [7.3, 1.8, 3.31], [5.45, 3.67, 7.5], [9.81, 11.47, 1.33], [1.65, 7.9, 10.63], [4.87, 0.54, 11.5], [2.74, 3.57, 0.8], [5.33, 4.88, 3.02], [0.05, 4.48, 3.77], [3.11, 6.43, 7.46], [9.83, 6.66, 1.3]]}}, "density": {"method": "The volume that VASP's r²SCAN gave after the learned potential's quench.", "known_error": "Against 31 measured amorphous metals it was 3% high on average, and its root-mean-square error in a change was 9%.", "g_per_cm3": 7.16}, "resistivity": {"method": "Calculated by the Kubo–Greenwood formula, in r²SCAN without spin, by our plane-wave PAW DFT code, at 500 eV on a shifted 3×3×3 mesh. The formula's delta function is broadened to a half-width of 0.1 eV at 1/e of its height. The conductivity is averaged over the axes. The structure is VASP's relaxed one, with no thermal motion, so the temperature enters only by the Fermi function. Spin–orbit coupling, localisation beyond the cell, and a real sample's impurities, voids and surfaces are left out.", "known_error": "It narrowly missed our bar on 93 measured amorphous metals with under 40% of Mn, Fe and Co. It was about 10% low on average, and the root-mean-square error of the logarithm was 26% (32% among films), against 53% for one constant. By a split made afterwards, the 71 that are based on transition metals give 21% against 28%, with 83% of clearly different pairs in the right order, where our bar is 85%. All ten that measure over 300 µΩ cm came out at 0.4 to 0.7 of that. Only one of the 93 held nitrogen, and none was a boride or phosphide of an early transition metal.", "cautions": ["Some of these results are doubtful; see the notes after them."], "at_300_k_microohm_cm": 104.0, "at_other_broadenings_microohm_cm": {"0.05 eV": 106.0, "0.2 eV": 113.0, "0.4 eV": 121.0}, "notes_on_the_results": {"cautions": ["In this cell, the program found no broadening at which the conductivity is level at 300 K.", "Among the checked alloys that were calculated at 100 to 200 µΩ cm, one constant did as well as this method (22%), so a small difference from another such alloy may not be real."]}}, "density_of_states": {"method": "Our sums over the same levels, in r²SCAN without spin, by our plane-wave PAW DFT code, each broadened by exp(−x²/s²) with s = 0.15 eV, and counting both spins.", "known_error": "It wasn't checked against measurements. A measured Sommerfeld coefficient is larger than the bare one, by the electrons' coupling to vibrations and spins.", "at_the_fermi_level_per_ev_and_atom": 0.5}, "run_times": ["r²SCAN ground state and Kubo–Greenwood sums in our DFT code (100 atoms): 332 s on 16 vCPUs (AMD EPYC)."]}